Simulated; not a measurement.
{"formula": "Zn3TeS2", "space_group": "Cc", "property": "point defect", "of": {"defect": "Ce on Zn's site", "site": ["Zn", "4a", 0.0364, 0.2355, 0.5024]}, "method": {"name": "r²SCAN supercell at one k-point, searched from several starting structures in PBEsol, corrected for its size, and set against HSE06's band edges", "program": "VASP 6.6.1, with our DFT code for the band edges and the permittivity, and pydefect 0.10.1 for the correction", "known_error": "Levels of a 4f shell weren't checked against measurement, but in r²SCAN Eu's lay 1.1 and 2.9 eV nearer the valence band, in two crystals, than an empirical model of spectra puts them; formation energies were 0.5 eV off for Schottky and Frenkel pairs, nearly all in halides, and a like calculation of neutral oxygen vacancies was 0.8 eV off."}, "notes": ["Where Ce has a partly filled d or f shell, its levels are less sure, since r²SCAN misplaces such a shell. Spin–orbit coupling is left out, though it is strong in the f shell of Ce. No run was made at a negative charge, since the search stops where PBEsol shows no level of the defect's own for more electrons, so such a state isn't ruled out.", "Each charge's spin was chosen at a k-point that splits degenerate levels, and in PBEsol unless another came close there, so a higher one may be the true one. Only the nearest neighbours are listed, so longer bonds may be left out. HSE06 often makes so wide a gap too narrow, by a few tenths of an eV or, in the widest, by over 2 eV, so levels may lie further from one edge or both than is given, and one just inside the true gap may be missed. The edges' error also passes into the formation energies of charged states, and of those with a shallow or localised carrier.", "The remaining notes are on the crystal's structure and ground state.", "The gap in r²SCAN is typically 20 to 30% too narrow, by our tests."], "caution": "Some of these results are doubtful; see the notes after them.", "values": {"host_band_gap_eV": 2.58, "stable_charges": [1, 0], "further_charges_may_be_stable": true, "transition_levels": [{"charges": "+1/0", "above_valence_band_eV": 2.44, "below_conduction_band_eV": 0.14}], "formation_energy_with_fermi_level_at_valence_band_top_eV": {"+2": -0.08, "+1": -0.18, "0": 2.26}, "formation_energy_with_fermi_level_in_mid_gap_eV": 1.11, "growth_for_these_energies": {"favours_the_defect": "most", "chemical_potentials_from_elements_at_0_K_eV": {"Ce": -3.11, "Zn": 0.0}, "in_equilibrium_with": ["the phases into which the crystal would decompose, in its place", "elemental Zn", "solid ZnS from the Materials Project", "solid Ce₂S₃ from the Materials Project"]}, "unpaired_electrons": {"+1": 1, "0": 2}}, "structure": {"cell": {"a": 6.892, "b": 11.947, "c": 6.883, "beta": 109.35}, "sites": [["Zn", "4a", 0, 0.0813, 0], ["Zn", "4a", 0.0364, 0.2355, 0.5024], ["Zn", "4a", 0.0448, 0.3992, 0.0326], ["Te", "4a", 0.4021, 0.0859, 0.1348], ["S", "4a", 0.4005, 0.2568, 0.6369], ["S", "4a", 0.4021, 0.4171, 0.1359]], "relaxed_in": "r²SCAN", "starting_structure": "a calculated one from the Alexandria database"}, "ground_state": {"method": "r²SCAN", "program": "our DFT code", "energy_above_hull_meV_per_atom": 42, "magnetic_order": "none"}, "notes_on_the_results": {"notes": ["Charges from +2 to 0 were calculated, in a supercell of 48 atoms whose images lie 10.5 Å apart. There, at one mean-value k-point, away from Γ, VASP relaxed eleven defect structures with PBEsol, and then, with r²SCAN, the best at each charge that the defect held. A relaxation stops, often at its first step in the second functional, once it is predicted to gain under 4 meV more in the first or 8 meV in the second, and that gain is counted. One that runs out of steps may have up to 50 meV left. The size correction (after Kumagai and Oba) uses a static permittivity of 9.6 to 9.7 by axis. Of three sites it is on the one that is lowest at a charge of +2, by 0.25 and 0.77 eV in PBEsol. Its other charges were started only there, and on another site its levels may differ.", "Aligned by the mean electrostatic potential, HSE06's valence-band top lies 0.33 eV below r²SCAN's, and its conduction-band bottom 0.20 eV above r²SCAN's, whose gap is 2.05 eV with the supercell's settings. These values leave out spin–orbit coupling, which narrows the ground state's gap by 0.10 eV. Unless it is said below, a deep level stays put while those edges move, so its depth changes by that edge's shift.", "At a charge of +1, with one unpaired electron and 97% of the atoms' spin on one Ce, it has 4 S at 2.69 to 3.58 Å, 1 Zn at 3.27 Å and 2 Te at 3.28 to 3.58 Å, where Zn had 3 S at 2.37 Å and 1 Te at 2.61 Å, and lies 1.0 Å off the site. At a charge of 0, with two unpaired electrons and 83% of the atoms' spin on one Ce, it has 4 S at 2.74 to 3.46 Å, 3 Zn at 3.01 to 3.31 Å and 3 Te at 3.40 to 3.63 Å, where Zn had 3 S at 2.37 Å and 1 Te at 2.61 Å, and lies 1.2 Å off the site.", "These energies put the crystal 42 meV per atom above its competing phases of other formulas, so it is taken as level with them, which narrows the chemical potentials' range or fixes them.", "With the Fermi level less than 0.18 eV above the valence-band top its energy is below zero, so it would form until it had pushed the Fermi level back."]}, "run_times": {"this_property": ["Our DFT code, r²SCAN single point (12 atoms, 36 k-points): 11 s on 4 vCPUs (Intel Xeon 6975P-C).", "Our DFT code, HSE06 single point (12 atoms, 36 k-points): 83 s on 16 vCPUs (Intel Xeon).", "Our DFT code, r²SCAN single point with band energies (12 atoms, 80 k-points, bands at 4 k-points): 13 s on 4 vCPUs (Intel Xeon 6975P-C).", "Our DFT code, r²SCAN DFPT Γ-point phonons, permittivity and Born charges with their ground state (12 atoms, 4×4×4 k-mesh, further k-points of its own for the field's response): 1.8 min on 16 vCPUs (AMD EPYC).", "pydefect, finite-size charge corrections, 8 runs: 1 to 3 s each on 4 vCPUs, summing to 17 s.", "Its runs, timed or not, include those on the perfect crystal, and any on an element, but not those behind its hull of competing phases."]}}